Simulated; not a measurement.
{"formula": "CaCuScTe3", "space_group": "Pnma", "property": "orbital make-up of the electronic states", "method": {"name": "r²SCAN+rVV10, with Löwdin's projections of the states", "program": "our DFT code", "known_error": "In our tests on 61 crystals, our DFT code and VASP agreed within 0.05 eV on a centre and 1 point on a share nine times in ten, but another choice of orbitals often changes a share by 10 to 60% of itself, and typically moves a centre by 0.1 eV, or by 0.3 for an early metal's d and 0.7 for a metal's p."}, "notes": ["Our DFT code projects the states on free atoms' orbitals, made orthogonal by Löwdin's method, and our own script averages over energy, so counts and shares are approximate.", "A shell's centre is the mean energy of the middle 80% of its filled states, over all its element's atoms, and its marks are the means around their 10% and 90% points. Its count includes its share of the bonds, so a formally empty shell has one too.", "Energies are from the valence-band top, and states are counted down to −12 eV, or −17 for Sc 3d, Te 5s and Te 5p. A shell may have gaps between its marks, so its centre is a mean and needn't be a level. Weight in a distant band can pull a mark far out, and the centre too.", "The shares of the highest filled and the lowest empty state are means over any states that are degenerate with them. Those within 0.3 eV can differ, since a flatter band nearby can outweigh that state.", "The rest of the states lies in shells that aren't named, such as most elements' outer s, or in no orbital, as between the atoms. Most metals' empty p shells aren't projected on, so their neighbours' counts and shares take in part of that weight.", "The empty d shell of Ca is projected on for the shares, and not for the counts.", "The d shells of Ca and Sc are wide enough to take in part of the neighbours' states, so their weight in the filled states can be too high.", "These states are calculated without spin–orbit coupling, which would split Te 5p.", "The remaining notes are on the crystal's structure and ground state.", "r²SCAN+rVV10 puts Cu's and Ag's filled d levels too high, so such a compound's gap is typically 0.6 to 1.1 eV too narrow, and can close.", "With spin–orbit coupling a gap in r²SCAN+rVV10 is usually too narrow, so it needn't be nearer the real one than the gap without."], "caution": "The crystal's structure or ground state is in some doubt; see the notes after the results.", "values": {"filled_shells": {"Cu 3d": {"electrons_per_atom": 9.8, "centre_eV": -2.62, "lower_mark_eV": -3.8, "upper_mark_eV": -1.4}, "Sc 3d": {"electrons_per_atom": 1.7, "centre_eV": -2.74, "lower_mark_eV": null, "upper_mark_eV": -1.3}, "Te 5s": {"electrons_per_atom": 1.8, "centre_eV": -11.38, "lower_mark_eV": -12.0, "upper_mark_eV": -9.5}, "Te 5p": {"electrons_per_atom": 4.9, "centre_eV": -2.94, "lower_mark_eV": -4.7, "upper_mark_eV": -1.2}}, "shares_within_0.3_eV_of_the_valence_band_top_percent": {"Te 5p": 64, "Cu 3d": 24, "Sc 3d": 6, "Ca 3d": 4, "the rest": 2}, "shares_within_0.3_eV_of_the_conduction_band_bottom_percent": {"Sc 3d": 74, "Ca 3d": 11, "Te 5p": 6, "Cu 3d": 1, "the rest": 7}, "shares_of_the_highest_filled_state_percent": {"Te 5p": 72, "Cu 3d": 22, "Sc 3d": 4, "Ca 3d": 2, "the rest": 1}, "shares_of_the_lowest_empty_state_percent": {"Sc 3d": 70, "Ca 3d": 14, "Te 5p": 5, "Cu 3d": 2, "the rest": 9}}, "structure": {"cell": {"a": 13.859, "b": 4.132, "c": 11.193}, "sites": [["Ca", "4c", 0.2145, 0.25, 0.0517], ["Cu", "4c", 0.4939, 0.25, 0.5789], ["Sc", "4c", 0.0086, 0.25, 0.329], ["Te", "4c", 0.1117, 0.25, 0.56], ["Te", "4c", 0.3595, 0.25, 0.7486], ["Te", "4c", 0.3891, 0.25, 0.3803]], "relaxed_in": "r²SCAN+rVV10", "starting_structure": "a calculated one from the Open Quantum Materials Database"}, "ground_state": {"method": "r²SCAN+rVV10", "program": "our DFT code", "energy_above_hull_meV_per_atom": 5, "magnetic_order": "none"}, "notes_on_the_results": {"notes": ["Part of Sc 3d lies far down, among the s bands, which pull its lower mark down to −7.4 eV, so that isn't given as a value.", "The remaining notes are on the crystal's structure and ground state.", "The ground state's band edges weren't searched for again with spin–orbit coupling, so its gap with that may be too wide."]}, "run_times": {"this_property": ["Our DFT code, r²SCAN+rVV10 single point with density of states, 2 runs (24 atoms, 63 k-points, 280-point k-mesh for the density of states): 92 to 98 s each on 16 vCPUs (AMD EPYC).", "Of these, the runs added for the analysis of the shells (methods run: r²SCAN+rVV10) used 26 vCPU-minutes.", "Of these, the runs added for the analysis of the band edges (methods run: r²SCAN+rVV10) used 25 vCPU-minutes.", "A calculation may also rest on runs that weren't added for it."]}}